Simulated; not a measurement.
{"formula": "Tl4ICl3", "space_group": "Cmmm", "property": "relaxed structure and formation energy", "method": {"name": "r²SCAN+rVV10", "program": "our DFT code"}, "notes": ["A learned potential took the relaxation's first steps, and DFT finished it. No distortion of lower symmetry was looked for, except any that an order of spins or orbitals brings, so the crystal may be unstable against one.", "The values with spin–orbit coupling rest on a further run, with no atom moved. All the others leave it out. In our tests on six compounds, our DFT code and VASP differed by 0.01 eV per atom on average in the coupling's effect on the formation energy.", "The hull is built from a list of measured and predicted phases of these elements, in the same method. Most of those were relaxed by a learned potential and then loosely by DFT, which in a few left the potential's cell as it was.", "Without spin–orbit coupling, which lowers free atoms of Tl, Pb, Bi and Po, the cohesive energy is too high.", "A label such as Tl1 counts that element's sites, in the structure's order.", "The formation energy is relative to hcp Tl, solid I₂ and Cl₂ molecules.", "Our list of phases has no other structure of this formula, so none was compared.", "Without spin–orbit coupling, the gap in r²SCAN+rVV10 of a halide of Tl or Pb is typically about 10% too narrow.", "With spin–orbit coupling a gap in r²SCAN+rVV10 is usually too narrow, so it needn't be nearer the real one than the gap without."], "structure": {"cell": {"a": 9.13, "b": 13.045, "c": 4.651}, "sites": [["Tl", "4g", 0.229, 0, 0], ["Tl", "4j", 0, 0.2402, 0.5], ["I", "2c", 0.5, 0, 0.5], ["Cl", "2d", 0, 0, 0.5], ["Cl", "4e", 0.25, 0.25, 0]], "relaxed_in": "r²SCAN+rVV10", "before_relaxation": {"source": "a calculated one from the Alexandria database", "space_group": "Cmmm", "cell": {"a": 9.43, "b": 13.34, "c": 4.706}, "sites": [["Tl", "4g", 0.2314, 0, 0], ["Tl", "4j", 0, 0.2419, 0.5], ["I", "2c", 0.5, 0, 0.5], ["Cl", "2d", 0, 0, 0.5], ["Cl", "4e", 0.25, 0.25, 0]]}}, "values": {"formation_energy_eV_per_atom": -1.042, "energy_above_hull_meV_per_atom": 50, "cohesive_energy_eV_per_atom": 2.89, "band_gap_eV": 2.12, "gap_is_direct": true, "least_direct_gap_eV": 2.12, "density_g_per_cm3": 6.3, "volume_Å3_per_atom": 34.62, "magnetic_order": "none", "formation_energy_with_spin_orbit_eV_per_atom": -0.955, "band_gap_with_spin_orbit_eV": 1.85, "least_direct_gap_with_spin_orbit_eV": 1.85, "dimensions_of_bonding": 3, "is_polar": false, "nearest_neighbours_Å": {"Tl–Cl": 3.13, "Tl–I": 3.39}, "neighbours": {"Tl1": "4 Cl (2 at 3.13 and 2 at 3.27 Å) and 2 I at 3.40 Å [TlCl₄I₂ octahedron, angles 86 to 96°]", "Tl2": "5 Cl (1 at 3.13 and 4 at 3.26 Å) and 1 I at 3.39 Å [TlCl₅I octahedron]", "I": "6 Tl (2 at 3.39 and 4 at 3.40 Å)", "Cl1": "6 Tl at 3.13 Å", "Cl2": "6 Tl (4 at 3.26 and 2 at 3.27 Å)"}, "lowest_mixture_of_other_formulas": [{"formula": "TlCl", "space_group": "Pm-3m", "share_of_atoms": 0.75, "formation_energy_eV_per_atom": -1.214, "structure_is_from": "the Materials Project"}, {"formula": "TlI", "space_group": "Cmcm", "share_of_atoms": 0.25, "formation_energy_eV_per_atom": -0.724, "structure_is_from": "the Materials Project"}], "energy_above_that_mixture_meV_per_atom": 50}, "notes_on_the_results": {"notes": ["Through its 2 I and 4 Cl, Tl1 shares edges with 12 Tl, and corners with 6 Tl (Tl–Cl/I–Tl 180°). Through its 1 I and 5 Cl, Tl2 shares edges with 12 Tl, and corners with 6 Tl (Tl–Cl/I–Tl 180°).", "The relaxed crystal is itself among the listed phases, one from Alexandria.", "No moments survive from a start with parallel spins.", "The band gap is direct, at Γ."], "on_the_method": {"known_error": "On compounds with a large volume per atom in our tests, it missed measured formation enthalpies by 0.06 eV per atom and volumes by 1.7% on average. Its competing phases and elements may have used any of our builds. Put on one zero, their energies agreed within 0.13 meV per atom in nine of ten, but about one magnetic run in fifty ended in another state."}}, "run_times": {"relaxation_and_ground_state": ["The learned potential PET-MAD, first guess at the structure, which DFT may not use (8 atoms): 13 s on 4 vCPUs (Intel Xeon).", "Our DFT code, r²SCAN+rVV10 single point, 2 runs (8 atoms): 9 s (24 k-points) and 18 s (32 k-points, spin-polarised) on 4 vCPUs (Intel Xeon).", "Our DFT code, r²SCAN+rVV10 relaxation (8 atoms, 32 k-points, 6 steps): 13 s on 4 vCPUs (Intel Xeon).", "Our DFT code, r²SCAN+rVV10 relaxation (8 atoms, 128 k-points, 4 steps): 7 s on 16 vCPUs (Intel Xeon).", "Our DFT code, r²SCAN+rVV10 single point with band energies, 3 runs (8 atoms, 32 k-points): from 10 s (bands at 16 k-points) to 17 s (bands at 13 k-points) on 4 vCPUs (Intel Xeon), summing to 41 s.", "Our DFT code, r²SCAN+rVV10+SOC single point with band energies, 2 runs (8 atoms, 24 k-points): 11 s (bands at 9 k-points) and 13 s (with a search for the band edges over many further k-points) on 16 vCPUs (Intel Xeon).", "Together these used 15 vCPU-minutes."]}}